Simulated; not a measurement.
{"formula": "Ba3Pd2ThO9", "space_group": "P-3m1", "property": "spin–orbit splittings at the band edges", "method": {"name": "r²SCAN with spin–orbit coupling", "program": "dft", "known_error": "In our tests on 11 semiconductors with no atom heavier than tellurium, r²SCAN's split-off energies were typically 5% under the measured ones (in Carrier and Wei, arXiv:cond-mat/0403409), while its gaps are usually too narrow, and its spin splittings have had only one test against measurement (Sakano et al., arXiv:1205.3005)."}, "notes": ["The bands, and so the gap, were made self-consistent with spin–orbit coupling, with no atom moved.", "The crystal has an inversion, which with time reversal keeps every level twofold, so no band's spins are split."], "caution": "The crystal's structure or ground state is in some doubt; see the notes after the results.", "values": {"r²SCAN_gap_without_the_coupling_eV": 0.62, "r²SCAN_gap_with_the_coupling_eV": 0.59, "valence_top_at": "Γ", "conduction_bottom_at": "Γ", "valence_split_off_energy_eV": 0.11, "valence_spin_splitting_meV": 0, "valence_spin_splitting_coefficient_α_eV_Å": 0, "conduction_spin_splitting_meV": 0, "conduction_spin_splitting_coefficient_α_eV_Å": 0}, "structure": {"cell": {"a": 5.873, "c": 7.388}, "sites": [["Ba", "1a", 0, 0, 0], ["Ba", "2d", "1/3", "2/3", 0.2927], ["Pd", "2d", "1/3", "2/3", 0.8382], ["Th", "1b", 0, 0, 0.5], ["O", "3e", 0.5, 0, 0], ["O", "6i", 0.1757, 0.8243, 0.6829]], "relaxed_in": "r²SCAN", "starting_structure": "a calculated one from the Alexandria database"}, "ground_state": {"method": "r²SCAN", "program": "dft", "energy_above_hull_meV_per_atom": 66, "magnetic_order": "none"}, "notes_on_the_results": {"notes": ["Without the coupling, the valence edge at Γ has three levels within 63 meV. With it, the second pair of levels there lies 26 meV lower than the first, and the third 136 meV lower. That fits one threefold level which the crystal field has split, with a split-off energy of 108 meV, though the levels' orbitals weren't examined.", "Without the coupling, the conduction edge isn't a threefold level that lies clear of the other bands, so it gets no split-off energy.", "The remaining notes are on the crystal's structure and ground state.", "In our tests on compounds of Rh, Ir, Pd, Pt or Au with oxygen or a halogen, so narrow a gap in r²SCAN was typically 45 to 65% narrower than HSE06's, which may itself be too wide."]}, "run_times": {"this_property": ["r²SCAN+SOC single point with band energies (15 atoms, 100 k-points, with a search for the band edges over many further k-points): 23 s on 16 vCPUs (Intel Xeon)."]}}